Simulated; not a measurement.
{"formula": "ScHfN2", "space_group": "P6_3/mmc", "property": "Bader charges", "method": {"name": "r²SCAN, with Bader's analysis of the density", "program": "our DFT code", "known_error": "In our tests on over 100 crystals, our DFT code's and VASP's mean charges of an element differed by 0.01 e in the median, and by about 0.3 e at most, in perchlorates, where our DFT code's match a calculation with all the electrons."}, "notes": ["A Bader charge is not an oxidation state: in a salt it's usually smaller, and in an alloy it also counts how the atoms share the space.", "Our own script averages the atoms' charges, and gives any maximum of the density on a bond between two like atoms of a non-metal or metalloid to those atoms.", "Electrons between the atoms, as in an electride, count as an atom's unless the density has a maximum there.", "The values leave out spin–orbit coupling."], "values": {"mean_charges_e": {"Sc": 1.7, "Hf": 2.21, "N": -1.95}, "mean_basin_volumes_Å3": {"Sc": 9.6, "Hf": 10.6, "N": 13.0}}, "structure": {"cell": {"a": 3.174, "c": 10.605}, "sites": [["Sc", "2c", "1/3", "2/3", 0.25], ["Hf", "2a", 0, 0, 0], ["N", "4f", "1/3", "2/3", 0.6184]], "relaxed_in": "r²SCAN", "starting_structure": "a calculated one from the Alexandria database"}, "ground_state": {"method": "r²SCAN", "program": "our DFT code", "energy_above_hull_meV_per_atom": 81, "magnetic_order": "none"}, "notes_on_the_results": {"notes": ["The remaining notes are on the crystal's structure and ground state.", "The crystal lies 81 meV per atom above another structure of this formula, one from Alexandria in space group R-3m."]}, "run_times": {"this_property": ["Our DFT code, r²SCAN single point with Bader charges (8 atoms, 1,280 k-points): 19 s on 4 vCPUs (AMD EPYC)."]}}